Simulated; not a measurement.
{"formula": "Ag2CdTiS4", "space_group": "I-42m", "property": "spin–orbit splittings at the band edges", "method": {"name": "r²SCAN with spin–orbit coupling", "program": "dft", "known_error": "In our tests on 11 semiconductors with no atom heavier than tellurium, r²SCAN's split-off energies were typically 5% under the measured ones (in Carrier and Wei, arXiv:cond-mat/0403409), while its gaps are usually too narrow, and its spin splittings have had only one test against measurement (Sakano et al., arXiv:1205.3005)."}, "notes": ["The bands, and so the gap, were made self-consistent with spin–orbit coupling, with no atom moved.", "Coordinates of k are in the reciprocal axes of the conventional cell.", "The remaining notes are on the crystal's structure and ground state.", "r²SCAN puts Cu's and Ag's filled d levels too high, so such a compound's gap is typically 0.6 to 1.1 eV too narrow, and can close."], "caution": "Some of these results are doubtful; see the notes after them.", "structure": {"cell": {"a": 5.69, "c": 11.516}, "sites": [["Ag", "4d", 0, 0.5, 0.25], ["Cd", "2a", 0, 0, 0], ["Ti", "2b", 0, 0, 0.5], ["S", "8i", 0.2296, 0.2296, 0.3837]], "relaxed_in": "r²SCAN", "starting_structure": "a calculated one from the Alexandria database"}, "values": {"r²SCAN_gap_without_the_coupling_eV": 1.05, "r²SCAN_gap_with_the_coupling_eV": 1.05, "valence_top_at": "near k = (0.48, 0.48, 0)", "conduction_bottom_at": "Γ", "valence_spin_splitting_meV": 14, "valence_spin_splitting_coefficient_α_eV_Å": 0.22, "conduction_spin_splitting_meV": 0, "conduction_spin_splitting_coefficient_α_eV_Å": "under 0.05"}, "ground_state": {"method": "r²SCAN", "program": "dft", "energy_above_hull_meV_per_atom": 27, "magnetic_order": "none"}, "notes_on_the_results": {"notes": ["r²SCAN's gap with the coupling, 1.05 eV, is well under HSE06's with spin–orbit coupling, 1.78, which can make the spin splittings many times too large.", "Without the coupling, neither edge is a threefold level that lies clear of the other bands, so no split-off energy is given.", "Spins at the valence edge: the band's two branches lie 14 meV apart. The edge lies 0.032 Å⁻¹ from the zone-boundary point k = (0.5, 0.5, 0), where time reversal makes them meet, and 1.8 meV higher than the band there. Near that point they part by 2αk, with a linear coefficient α of 0.22 eV Å along [1 1 0], 0.10 along [1 −1 0], and next to nothing at right angles to both. The spins turn the opposite way to k as k goes round the point, in Dresselhaus's pattern. Their component along any one axis makes up at most 85% of their squared length, with each direction of k weighted by its splitting squared. The points that are equivalent to it, or nearly, have other axes, and over them all the share is 50%. Rashba's pattern makes up 14% of the spins' squared length, with the same weights.", "Spins at the conduction edge: the band's two branches lie within 1 meV of each other. Near Γ they have no splitting that is linear in k, or one with a coefficient under 0.05 eV Å. The fit gives about 0.027, which is too small to be resolved here."]}, "run_times": {"this_property": ["r²SCAN+SOC single point with band energies (8 atoms, 75 k-points, with a search for the band edges over many further k-points): 25 s on 16 vCPUs (Intel Xeon)."]}}